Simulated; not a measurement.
{"step": "Ru(cymene)(chd)* → Ru(cyclo[C(CH(CH3)2)CHCHC(CH2)CHCH])(chd)* + H*", "covered_by": "O*, 8 in the cell, or 5.0 a nm²", "abbreviations": {"cymene": "p-cymene, C10H14", "chd": "1,3-cyclohexadiene, C6H8"}, "face": "Ru(0001)", "about": "Part of a network of reactions for the thermal atomic layer deposition of Ru on itself. The slab was cut from the crystal at rev-vdW-DF2's lattice (a = 2.711, c = 4.276 Å), and is 6.4 Å thick, with its lowest 50% of atoms held. In rev-vdW-DF2's tests of this slab with Cl, CO and an adatom, a finer k-mesh than the energies' moved an energy of adsorption by up to 0.01 eV (0.5%), a wider cell (where the site was the same) by 0.01 eV (0.6%), and more held layers by 0.07 eV (3.3%), where the percentages are of those energies' mean size.", "method": "Plane-wave PAW DFT in our DFT code. rev-vdW-DF2 made the structures and vibrations, from starts that learned potentials proposed, and r²SCAN+rVV10, optB88-vdW and RPBE are single points on those structures. optB88-vdW is close kin to rev-vdW-DF2, so their agreement shows little. RPBE has no dispersion, so it binds large fragments too weakly, to the slab and to each other. A star marks what is adsorbed. Energies are electronic, with no zero-point energy unless they say so. PET-MAD ran with D3 dispersion. The slab is Ru100, with its lowest 50 atoms held, in a cell of 1.59 nm² by 27.5 Å, with a dipole correction. Its k-mesh is 2×2 shifted for structures and 3×3 shifted for energies, which are extrapolated from a Gaussian smearing of 0.2 eV. Each energy had a search for lower electronic states. rev-vdW-DF2's also tested for a magnet, and the other methods have spin only where it found one. In a bond or a structure the slab's atoms are marked (s) and the layer's (l), and z is from the slab's highest atom under the layer alone. Atoms count as bonded within 1.22 times the sum of their covalent radii plus 0.1 Å, and hollows of different stacking aren't told apart. Wavenumbers are with the slab held still, so by the reduced mass the stretch of a bond to one of its atoms is too low, by up to about half where that atom is much the lighter. The layer is held still too, so the stretch of a heavy atom's bond to one of its light atoms can be several times too low. The layer's copies are spectators, and whatever the equation names is added to them. Every structure has that same count, which stay whole on the slab but are arranged anew, and its energy is taken against the layer alone, as its own search arranged it, which needn't be the lowest way. What is added can squeeze the spectators into the rest of a small cell, which can cost more than on a wide face at this coverage. Only a metal atom that is added, bare or in a complex, may bond to spectators, and not if one of its ligands is their like. Any other bond to one counts as another species, and so as another step. Whether such a layer would form, or last at a process's temperature, isn't tested here. Each reactant and product is at its lowest found, in a cell of its own with the whole layer. But Ru(cymene)(chd)* was sought by landing the free molecule, so a lower form may lie behind a barrier. A path may pass through such a form, and the values still count from the given one.", "the_layer_alone_in_rev-vdW-DF2": {"copies_by_their_bonds": {"O to 3 Ru": 8}}, "search": "The learned potential PET-MAD began 18 scans and 40 guesses with the bonds half made, tried tops in 64 further arrangements of the spectators, and refined the lowest. DFT tried 3 of its lowest paths, and a lower one may exist. Moves between sites, of the spectators too, are taken to be faster than the step.", "known_errors": ["Against 15 barriers of small molecules on Ru, Rh, Ir and NiAl, derived from measurements (three are those of functionals that match molecular beams, one of them RPBE), the mean absolute error was 0.41 eV (46% of the mean size) in rev-vdW-DF2, 0.50 (55%) in r²SCAN+rVV10, 0.35 (39%) in optB88-vdW and 0.16 (18%) in RPBE. On average rev-vdW-DF2 put the 7 from the gas 0.56 eV (77%) too low, the 5 splittings on the surface 0.29 eV (31%) too low and the 3 recombinations 0.28 eV (22%) too high. In rev-vdW-DF2, 29 differences between them of over 0.2 eV (0.87 on average) were 58% off, and 86% had the right sign. So rev-vdW-DF2 missed our pass mark (0.2 eV and 25%, with differences under 50% off and 85% right in sign). RPBE met it. Trends between faces are barely tested. No measured case had a halogen, a precursor or a large ligand, or was on Mo or a silicide.", "In all 26 whole reactions that were checked against tabulated enthalpies (of metal halides, carbonyls and RuO₄), all four methods put the way from the gaseous precursor to the film too far uphill, by a mean 1.6 to 1.9 eV a molecule (47% to 57% of the mean size). Their spread doesn't show this error, and how it's shared among the steps is unknown.", "That check is of clean faces. Among spectators only two values were checked, water's binding among O on Ru and CO's barrier to burning among O on Rh (with 0.44 of a layer, against the measured 0.5), and the mean absolute error was 0.18 eV (20% of the mean size) in rev-vdW-DF2, 0.33 (37%) in r²SCAN+rVV10, 0.18 (21%) in optB88-vdW and 0.27 (30%) in RPBE. These are too few for a pass.", "A lower arrangement may exist. A fragment that is no step's reactant has seldom had such a start.", "Of 161 random states and tops on covered faces, a search twice as long from another seed found one lower by over 0.1 eV for 29 (18%), by 1.12 eV at most, and only a higher one for 25. It found one for 1 of the 2 that had none.", "In 14 random cases with no spin in the narrower cells, VASP's r²SCAN+rVV10 gave the saddles' heights over their two ends within 0.008 eV of this program's on average (1.0% of their mean size), and 0.04 eV at worst."], "outcome": "The top is a saddle that was converged on DFT's forces, with a negative curvature along its mode. DFT relaxations from its two sides gave the structures before and after it. Those could stop at 0.05 eV/Å, so either may be a shelf and no true minimum.", "top_above_the_reactants_eV": {"covered": {"rev-vdW-DF2": 0.35, "r²SCAN+rVV10": 0.32, "optB88-vdW": 0.67, "RPBE": 1.34, "range": "1.02 eV, 152% of their mean size (0.35 eV without RPBE)"}, "clean": {"rev-vdW-DF2": 0.35, "r²SCAN+rVV10": 0.37, "optB88-vdW": 0.42, "RPBE": 0.42}}, "top_above_the_free_molecule_eV": {"covered": {"rev-vdW-DF2": -1.13, "r²SCAN+rVV10": -1.5, "optB88-vdW": -1.02, "RPBE": 1.88, "range": "3.38 eV, 244% of their mean size (0.48 eV without RPBE)", "signs": "differ, but only by RPBE's"}, "clean": {"rev-vdW-DF2": -1.49, "r²SCAN+rVV10": -1.97, "optB88-vdW": -1.34, "RPBE": 1.45}}, "rise_of_the_top_from_the_clean_face_eV": {"rev-vdW-DF2": 0.35, "r²SCAN+rVV10": 0.48, "optB88-vdW": 0.31, "RPBE": 0.43, "range": "0.17 eV, 43% of their mean size (0.17 eV without RPBE)", "signs": "agree"}, "rates": {"about": "By transition-state theory, at kT/h over the highest in free energy of the top and the two sides, with no tunnelling, diffusion or count of equivalent paths. Where two fragments meet, a constant is per site, and is to be multiplied by both coverages. The adsorbate's atoms vibrate harmonically on a rigid slab, with imaginary modes and those under 50 cm⁻¹ raised to that, which understates the entropy of what is loosely bound. They leave out the layer's own vibrations and the entropy of its arrangements. The products apart have no energy here, so no rise to them is counted.", "°C": [200, 300, 400], "forward": {"rev-vdW-DF2_zero_point_change_to_the_top_eV": -0.19, "rev-vdW-DF2_prefactor_over_the_top_at_300_°C_per_s": "1.5e+12", "log10_rate_constant_per_s": {"rev-vdW-DF2": [10.4, 10.8, 11.1], "r²SCAN+rVV10": [10.8, 11.1, 11.3], "optB88-vdW": [7.0, 8.0, 8.7], "RPBE": [-0.1, 2.1, 3.7], "range": [10.9, 9.0, 7.6], "range_without_RPBE": [3.8, 3.1, 2.6]}}, "from_the_gas": {"about": "Of an ideal gas that is trapped at every collision, and then either leaves or takes this step, on 15 sites a nm². It assumes a free way to where the path begins, which may be a ready hole in the layer, so the real chance may be orders of magnitude lower.", "collisions_per_site_and_s_at_10_Pa": [4500.0, 4100.0, 3800.0], "log10_chance_per_collision_if_the_way_in_is_free": {"rev-vdW-DF2": [0.0, 0.0, 0.0], "r²SCAN+rVV10": [0.0, 0.0, 0.0], "optB88-vdW": [0.0, 0.0, 0.0], "RPBE": [-24.9, -21.6, -19.2], "range": [24.9, 21.6, 19.2], "range_without_RPBE": [0.0, 0.0, 0.0]}}}, "in_rev-vdW-DF2": {"apart": {"Ru(cymene)(chd)*": "C to 1 Ru; H to 1 Ru"}, "along_the_path": {"before": {"eV_against_the_top_on_the_structures_mesh": -0.2, "parting_C2–H5_Å": 1.14, "bonded": "H to 1 Ru; C to 1 Ru (×4)"}, "top": {"eV_against_the_top_on_the_structures_mesh": 0.0, "parting_C2–H5_Å": 1.44, "bonded": "C to 1 Ru (×4); H to 1 Ru"}, "after": {"eV_against_the_top_on_the_structures_mesh": -0.53, "parting_C2–H5_Å": 2.3, "bonded": "C to 1 Ru (×5); H to 3 Ru"}}, "at_the_top": {"bonds_to_the_slab_Å": {"C2–Ru(s)": [2.31], "H5–Ru(s)": [1.7], "C7–Ru(s)": [2.29], "C11–Ru(s)": [2.5], "C24–Ru(s)": [2.24]}, "own_bonds_Å": {"Ru1–C6": 2.28, "C2–C6": 1.48, "Ru1–C7": 2.28, "C6–C7": 1.47, "Ru1–C9": 2.18, "C7–C9": 1.45, "Ru1–C11": 2.31, "C9–C11": 1.45, "C11–C12": 1.54, "C12–C14": 1.53, "C12–C18": 1.53, "Ru1–C22": 2.26, "C11–C22": 1.46, "Ru1–C24": 2.29, "C6–C24": 1.47, "C22–C24": 1.48, "Ru1–C26": 2.15, "Ru1–C28": 2.13, "C26–C28": 1.43, "Ru1–C30": 2.15, "C28–C30": 1.44, "C30–C32": 1.52, "C32–C35": 1.54, "Ru1–C38": 2.16, "C26–C38": 1.43, "C35–C38": 1.52}, "bader_charge_e": 0.06, "bader_charges_e": {"Ru1": 0.64, "C2": -0.11, "C6": -0.1, "C7": -0.19, "C9": -0.11, "C11": -0.11, "C12": 0.07, "C14": 0.02, "C18": 0.01, "C22": -0.17, "C24": -0.19, "C26": -0.1, "C28": -0.1, "C30": -0.1, "C32": 0.06, "C35": 0.06, "C38": -0.11}, "work_function_eV": {"the_layer_alone": 5.69, "with_it": 4.25}, "wavenumbers_cm-1": "853i 33 44 57 64 79 92 99 124 127 137 143 178 188 198 217 235 251 280 305 327 350 356 372 387 404 426 431 444 458 480 515 543 559 582 587 611 655 739 778 783 815 830 831 840 849 852 866 869 883 890 897 921 937 947 984 990 996 1005 1013 1055 1067 1089 1098 1101 1118 1119 1127 1155 1163 1173 1192 1220 1231 1244 1245 1275 1289 1300 1313 1349 1353 1369 1384 1385 1399 1407 1413 1419 1424 1441 1443 1447 1451 1470 1777 2505 2901 2915 2946 2951 2952 2962 2970 3013 3018 3023 3024 3029 3031 3034 3040 3059 3062 3068 3081 3105", "to_the_nearest_spectators_Å": ["H20–O(l) 2.34", "H8–O(l) 2.39", "H16–O(l) 2.40"], "structure_Å": "Ru1 0.00 0.00 3.98; C2 0.25 -2.75 2.24; H3 1.17 -3.00 2.80; H4 -0.63 -3.22 2.71; H5 0.57 -3.84 1.34; C6 0.10 -1.29 2.11; C7 -1.23 -0.69 2.19; H8 -2.07 -1.35 2.42; C9 -1.39 0.73 2.47; H10 -2.40 1.09 2.66; C11 -0.28 1.66 2.41; C12 -0.50 3.12 2.85; H13 -0.62 3.74 1.91; C14 0.71 3.73 3.56; H15 0.51 4.79 3.77; H16 1.63 3.70 2.95; H17 0.91 3.21 4.51; C18 -1.78 3.34 3.66; H19 -1.78 2.73 4.58; H20 -2.68 3.11 3.08; H21 -1.84 4.40 3.94; C22 1.03 1.06 2.28; H23 1.92 1.67 2.47; C24 1.26 -0.39 2.11; H25 2.24 -0.79 2.41; C26 -0.13 0.79 5.97; H27 -0.51 1.79 6.16; C28 -1.00 -0.33 5.83; H29 -2.08 -0.22 5.92; C30 -0.35 -1.54 5.44; H31 -1.00 -2.37 5.14; C32 0.97 -1.94 6.07; H33 0.78 -2.35 7.08; H34 1.42 -2.76 5.49; C35 1.93 -0.74 6.14; H36 2.82 -0.92 5.51; H37 2.31 -0.59 7.16; C38 1.25 0.53 5.66; H39 1.91 1.40 5.56; Ru(s) 0.18 -2.95 -0.05; Ru(s) -1.23 -0.58 -0.09; Ru(s) 0.16 1.75 -0.05; Ru(s) 1.49 -0.57 -0.11; O(l) -3.92 2.48 1.20; O(l) -3.98 -2.11 1.22; O(l) 2.87 4.73 1.17"}}, "notes": ["In RPBE the reactant lies above the free molecule at this structure, so barriers and rates from that state mean little there."], "doubts": ["The barrier to getting through the layer from the gas has no estimate here, and may be what limits this step."], "run_times": ["a search for a fragment's layers with the learned potential PET-MAD (137 atoms): 3,325 s on 16 vCPUs (AMD EPYC).", "anneals by molecular dynamics, and relaxations with a learned potential, and not DFT (108 atoms): 91 s on one shared H100.", "relaxations with a learned potential, and not DFT (108 atoms): 1 s on one shared H100.", "rev-vdW-DF2 relaxation of a slab in our DFT code, 4 runs (108 atoms): 76 to 169 s each on 16 vCPUs (AMD EPYC).", "rev-vdW-DF2 single point on a slab in our DFT code, with a search for lower electronic states, 4 runs (108 to 147 atoms): 48 to 1,119 s each on 16 vCPUs (AMD EPYC).", "a search for a fragment's poses with the learned potential PET-MAD (139 atoms): 688 s on 16 vCPUs (AMD EPYC).", "a search for a step's saddles with the learned potential PET-MAD, 2 runs (139 to 147 atoms): 1,755 to 2,204 s each on 16 vCPUs (AMD EPYC).", "a search for a fragment's poses among spectators with the learned potential PET-MAD (147 atoms): 598 s on 16 vCPUs (Intel Xeon).", "rev-vdW-DF2 search for a saddle and its ends in our DFT code, with the learned potential PET-MAD choosing the steps (147 atoms): 2,554 s on 16 vCPUs (AMD EPYC).", "r²SCAN+rVV10 single point on a slab in our DFT code, with a search for lower electronic states, 2 runs (108 to 147 atoms): 284 to 548 s each on 16 vCPUs (AMD EPYC).", "optB88-vdW single point on a slab in our DFT code, with a search for lower electronic states, 2 runs (108 to 147 atoms): 93 to 196 s each on 16 vCPUs (AMD EPYC, Intel Xeon).", "RPBE single point on a slab in our DFT code, with a search for lower electronic states, 2 runs (108 to 147 atoms): 75 to 534 s each on 16 vCPUs (AMD EPYC, Intel Xeon).", "rev-vdW-DF2 force constants of an adsorbate by finite differences in our DFT code, 7 runs (147 atoms): 1,526 to 3,947 s each on 16 vCPUs (AMD EPYC, Intel Xeon)."]}